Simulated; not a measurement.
{"formula": "Ba5PdN", "space_group": "C2/c", "property": "Bader charges", "method": {"name": "r²SCAN, with Bader's analysis of the density", "program": "our DFT code", "known_error": "In our tests on over 100 crystals, our DFT code's and VASP's mean charges of an element differed by 0.01 e in the median, and by about 0.3 e at most, in perchlorates, where our DFT code's match a calculation with all the electrons."}, "notes": ["Sites are numbered by element in the order of the structure's list, and are given only where an element's atoms differ by 0.05 e or more.", "A Bader charge is not an oxidation state: in a salt it's usually smaller, and in an alloy it also counts how the atoms share the space.", "Our own script averages the atoms' charges, and gives any maximum of the density on a bond between two like atoms of a non-metal or metalloid to those atoms.", "The remaining notes are on the crystal's structure and ground state.", "r²SCAN can give a metal moments that are too large, or that the real one lacks, and can choose the wrong order."], "caution": "Some of these results are doubtful; see the notes after them.", "structure": {"cell": {"a": 12.003, "b": 11.695, "c": 11.92, "beta": 119.98}, "sites": [["Ba", "4e", 0, 0.6664, 0.25], ["Ba", "8f", 0.0949, 0.2725, 0.1559], ["Ba", "8f", 0.1742, 0.0243, 0.4243], ["Pd", "4c", 0.25, 0.25, 0], ["N", "4e", 0, 0.1393, 0.25]], "relaxed_in": "r²SCAN", "starting_structure": "a calculated one from the Alexandria database"}, "values": {"mean_charges_e": null}, "ground_state": {"method": "r²SCAN", "program": "our DFT code", "energy_above_hull_meV_per_atom": 62, "magnetic_order": "ferromagnetic", "kind_of_order_is_decided_in_this_method": false}, "notes_on_the_results": {"notes": ["A run for this analysis departs from the ground state's: a moment differs by 0.42 μB. So one of the two isn't converged, or they are in different states. For that reason its figures, which follow, don't count as the crystal's values.", "Bader charges, in e, as each element's mean: Ba +0.74, Pd −1.82 and N −1.90.", "Where an element's atoms differ, their charges by site are: Ba1 +0.28, Ba2 +0.87 and Ba3 +0.85.", "The atoms' regions have mean volumes, in Å³, of: Ba 56.0, Pd 54.8 and N 27.3.", "The remaining notes are on the crystal's structure and ground state.", "The magnetic order is undecided, since no order with opposed spins was tried."]}, "run_times": {"this_property": ["Our DFT code, r²SCAN single point with Bader charges (14 atoms, 147 k-points, spin-polarised): 13 min on 16 vCPUs (AMD EPYC)."]}}